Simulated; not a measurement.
{"material": "amorphous Si₄O₅N₂", "defect": "N in place of O", "method": "These results are calculated by density functional theory, in the hybrid HSE06 unless a key names another functional. The film is modelled by 6 periodic cells, with no surface, which were chosen from 32 for a low energy, a wide gap and few dangling bonds. First learned NEP potentials quenched them from the melt at about 4 K/ps and a chosen density, with springs against gas molecules, and the learned PET-MAD-S 1.6 annealed those. r²SCAN then aged each by keeping whichever of over 100 local disturbances lowered it, and r²SCAN+rVV10 relaxed it to zero stress. Plain r²SCAN then relaxed its atoms once more. Each site is a random O atom of a cell. The film only relaxes about the defect, and isn't melted or annealed with it, so an impurity that was there during growth may be bonded otherwise. Our plane-wave PAW DFT code relaxed each charge at fixed volume and spin, first in r²SCAN (500 eV) from distorted starts and from the neighbouring charges' structures, and then in HSE06 (450 eV) from the best of those, at the k-point (¼, ¼, ¼), with Γ too for the band edges. Spin–orbit coupling and zero-point motion are left out. Charged cells have Kumagai and Oba's correction, and vertical levels that of Gake et al., both in our own code, with the film's dielectric constants from perturbation theory in r²SCAN, at Γ in one to three of its cells.", "known_error": "In our tests, mostly on vacancies, H and main-group guests in oxides and nitrides, a site's thermodynamic level in HSE06 moved by 0.05 eV in VASP at the same structures (root mean square), by 0.2 in a cell four times as large, and by 0.2 with 60% more starts, which moved a mean of six sites by 0.1. Most hardly moved, and a few by 1 eV or more. Those starts moved HSE06's vertical levels by 0.4 eV, and formation energies in both HSE06 and r²SCAN by 0.2, apart from two sites in Si₃N₄. Where we compared them, HSE06's gaps of such cells lay from about 1.5 eV under measured ones (SiO₂ and AlN) to about 1 over (Nb₂O₅), so whether a level near an edge is in a real film's gap isn't settled.", "check_against_measurements": "We found no measured level of an identified defect in an amorphous nitride. In HSE06, eleven vertical levels in amorphous oxides were 0.9 eV from measured absorption, photoemission and detrapping energies (root mean square), which misses our bar of 0.6, though an absorption also has the attraction that these leave out. The error in a change was 1.2 eV, against 2.1 for predicting none. HSE06's thermodynamic levels in two silicate glasses failed against redox potentials in melts: under 80% of pairs were in order, and changes were worse than predicting none. A melt compensates each charge and these cells don't, and the errors follow the defect's charge, by about 1 eV for each unit.", "warnings": ["Some of these results are doubtful; see the notes after them."], "definitions": "A level is the Fermi level at which two relaxed charges are equal in energy, whatever barrier lies between them. A vertical level keeps the atoms of its first charge, and has no attraction between electron and hole. Each method's edges are its own highest filled and lowest empty levels of the same cell with nothing added. They can be tail states, and they and the film's own traps can lie on the miscoordinated atoms that a fast quench leaves. U is the level at which a charge gains an electron less that at which it loses one. It is given only at sites where every carrier is on or beside the defect, so its mean needn't be the difference of the mean levels. A carrier counts as spread if under about half of it lies in a sphere of 15 atoms' volume. So small a cell can't hold a shallow, hydrogen-like state. A state with no unpaired electron is spin-restricted. Each method has its own state of each charge, which is the lowest that it found, except that one with a spread carrier has to be 0.7 eV lower to count, and one with a carrier trapped elsewhere 0.5 eV. Charges that weren't tried can be lower, as the film itself can trap further carriers. A bond is any contact within 0.45 Å of the covalent radii's sum that no third atom bridges at over 80°. Formation energies have the Fermi level at the method's own valence edge, and exchange atoms with N₂ molecules and O₂ molecules. They leave out what the glass itself gained, where undoing the defect shows a gain.", "charges_tried": ["+1", "0", "−1"], "sites": 6, "levels": [{"charges": "+1/0", "above_valence_edge_in_hse06_ev": {"mean": 0.3, "standard_deviation": 0.84, "sites": 6}, "below_conduction_edge_in_hse06_ev": {"mean": 5.16, "standard_deviation": 0.87, "sites": 6}, "above_valence_edge_by_site_in_hse06_ev": [-0.12, -0.27, 0.36, -0.33, 0.22, 1.92], "above_valence_edge_where_all_carriers_are_on_or_beside_the_defect_in_hse06_ev": {"mean": 0.31, "standard_deviation": 0.94, "sites": 5}, "above_valence_edge_in_r2scan_ev": {"mean": -0.16, "standard_deviation": 0.57, "sites": 6}, "notes_on_hse06": ["At 3 of the 6 sites it lies below the valence edge, so charge +1 is at best metastable.", "At 1 of the 6 sites a carrier lies mainly on the film's atoms beyond the defect's first neighbours at charge +1, in a trap that the film has anyway or that the defect made."]}, {"charges": "0/−1", "above_valence_edge_in_hse06_ev": {"mean": 1.91, "standard_deviation": 0.42, "sites": 6}, "below_conduction_edge_in_hse06_ev": {"mean": 3.54, "standard_deviation": 0.15, "sites": 6}, "above_valence_edge_by_site_in_hse06_ev": [2.26, 1.72, 1.5, 2.19, 1.41, 2.38], "above_valence_edge_in_r2scan_ev": {"mean": 1.28, "standard_deviation": 0.41, "sites": 6}}], "vertical_levels": [{"from_charge": "+1", "to_charge": "0", "above_valence_edge_in_hse06_ev": {"mean": 4.63, "standard_deviation": 0.41, "sites": 5}, "below_conduction_edge_in_hse06_ev": {"mean": 0.9, "standard_deviation": 0.47, "sites": 5}, "above_valence_edge_by_site_in_hse06_ev": [5.23, 4.46, 4.83, 4.2, null, 4.4], "notes_on_hse06": ["At 1 of the 6 sites there is no value, as a carrier lay away from the defect, the orbital nearest the gap wasn't the defect's, the changed state wasn't found on it, or a calculation failed. The mean leaves such sites out."]}, {"from_charge": "0", "to_charge": "+1", "above_valence_edge_in_hse06_ev": {"mean": -0.55, "sites": 1}, "below_conduction_edge_in_hse06_ev": {"mean": 6.25, "sites": 1}, "above_valence_edge_by_site_in_hse06_ev": [null, null, null, null, null, -0.55], "notes_on_hse06": ["At 5 of the 6 sites there is no value, as a carrier lay away from the defect, the orbital nearest the gap wasn't the defect's, the changed state wasn't found on it, or a calculation failed. The mean leaves such sites out.", "At 1 of the 6 sites it lies within the valence band."]}, {"from_charge": "0", "to_charge": "−1", "above_valence_edge_in_hse06_ev": {"mean": 3.24, "standard_deviation": 0.4, "sites": 6}, "below_conduction_edge_in_hse06_ev": {"mean": 2.22, "standard_deviation": 0.14, "sites": 6}, "above_valence_edge_by_site_in_hse06_ev": [3.54, 3.09, 2.84, 3.51, 2.75, 3.68]}, {"from_charge": "−1", "to_charge": "0", "above_valence_edge_in_hse06_ev": {"mean": 0.73, "standard_deviation": 0.4, "sites": 6}, "below_conduction_edge_in_hse06_ev": {"mean": 4.73, "standard_deviation": 0.16, "sites": 6}, "above_valence_edge_by_site_in_hse06_ev": [1.06, 0.49, 0.44, 0.99, 0.21, 1.17]}], "u_by_charge_in_hse06_ev": {"0": {"mean": 1.7, "standard_deviation": 0.87, "sites": 5}}, "states_in_hse06": [{"charge": "+1", "sites_by_where_its_carriers_lie": {"on or beside the defect": 5, "some trapped elsewhere in the film": 1}, "sites_where_it_is_the_lowest_of_the_charges_tried_somewhere_in_the_gap": 3, "sites_by_unpaired_electrons": {"0": 5, "2": 1}, "sites_by_element_with_most_spin": {"N": 1}, "sites_with_a_new_bond_between_anions": {"N–O": 3, "N–N": 2}, "the_guests_spin_and_bonds_are_of": "the 5 of these sites with no carrier elsewhere", "bonds_of_the_added_N": {"Si": {"mean_number": 2.0, "mean_length_angstrom": 1.74}, "O": {"mean_number": 0.6, "mean_length_angstrom": 1.6}, "N": {"mean_number": 0.4, "mean_length_angstrom": 1.54}}, "formation_energy_in_hse06_ev": {"mean": 5.02, "standard_deviation": 0.93, "sites": 6}, "formation_energy_in_r2scan_ev": {"mean": 5.36, "standard_deviation": 0.66, "sites": 6}}, {"charge": "0", "sites_by_where_its_carriers_lie": {"on or beside the defect": 6}, "sites_where_it_is_the_lowest_of_the_charges_tried_somewhere_in_the_gap": 6, "sites_by_unpaired_electrons": {"1": 6}, "sites_by_element_with_most_spin": {"N": 6}, "spin_on_the_added_N_where_the_state_has_unpaired_electrons": {"mean": 0.83, "standard_deviation": 0.06, "sites": 6}, "bonds_of_the_added_N": {"Si": {"mean_number": 2.0, "mean_length_angstrom": 1.7}}, "formation_energy_in_hse06_ev": {"mean": 5.31, "standard_deviation": 0.11, "sites": 6}, "formation_energy_in_r2scan_ev": {"mean": 5.2, "standard_deviation": 0.14, "sites": 6}}, {"charge": "−1", "sites_where_it_is_the_lowest_of_the_charges_tried_somewhere_in_the_gap": 6, "sites_by_unpaired_electrons": {"0": 6}, "bonds_of_the_added_N": {"Si": {"mean_number": 2.0, "mean_length_angstrom": 1.62}}, "formation_energy_in_hse06_ev": {"mean": 7.22, "standard_deviation": 0.41, "sites": 6}, "formation_energy_in_r2scan_ev": {"mean": 6.48, "standard_deviation": 0.41, "sites": 6}}], "film": {"cells": 6, "atoms_in_a_cell": {"N": 20, "O": 50, "Si": 40}, "atoms_of_all_its_cells_by_number_of_bonds_in_r2scan": {"N": {"2": 3, "3": 117}, "O": {"2": 298, "3": 2}, "Si": {"3": 1, "4": 239}}, "density_in_r2scan_rvv10_g_per_cm3": 2.5, "static_dielectric_constant_in_r2scan": 4.69, "electronic_dielectric_constant_in_r2scan": 2.55, "gap_in_hse06_ev": 5.45, "gap_in_r2scan_ev": 4.48, "cells_found_to_trap_one_hole_stably_with_nothing_added_in_hse06": "6 of 6", "level_of_that_hole_above_valence_edge_in_hse06_ev": {"mean": 0.21, "standard_deviation": 0.18, "sites": 6}, "cells_found_to_trap_one_electron_stably_with_nothing_added_in_hse06": "6 of 6", "level_of_that_electron_above_valence_edge_in_hse06_ev": {"mean": 4.62, "standard_deviation": 0.86, "sites": 6}}, "notes_on_the_results": {"warnings": ["HSE06 often shares a hole between two O in silica, as at five of our six sites of Al there, where spin resonance finds it on one."]}, "run_times": ["a batch of r²SCAN relaxations in our DFT code, 62 runs (110 atoms): 12 to 737 s each on 16 vCPUs (AMD EPYC).", "a batch of r²SCAN single points in our DFT code, 6 runs (110 atoms): 8 to 16 s each on 16 vCPUs (AMD EPYC).", "a batch of HSE06 relaxations in our DFT code, 35 runs (2 to 110 atoms): 13 to 892 s each on 16 vCPUs (AMD EPYC, Intel Xeon).", "a batch of HSE06 single points in our DFT code, 12 runs (110 atoms): 26 to 6,226 s each on 16 vCPUs (AMD EPYC)."]}